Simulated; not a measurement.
{"material": "amorphous SiO₂/largely crystalline HfO₂ with an oxide layer of 50% Ga and 50% Ti", "family": "dipole layers between amorphous silica and largely crystalline hafnia", "design": {"dopant": "Ga", "codopant": "Ti", "share": 50}, "added_cations_1e14_per_cm2": {"Ga": 3.63, "Ti": 3.63}, "method": "Learned potentials made this structure. NEP89 quenched the two films, and PET-MAD relaxed them, and then, with every mass set to 25 u, melted the middle of the stack at 5000 K, held it at 3200 K for 4.5 ps, cooled it to 1400 K in 9 ps and then to 100 K, and relaxed it. r²SCAN at 500 eV (PAW, Γ point, dipole correction) then relaxed it for up to 12 steps, towards 0.12 eV/Å. Atoms tagged 0 stayed where the potentials put them, and those tagged 2 moved as one body. The undoped stacks' and crystalline oxides' values were calculated beforehand in the DFT code, with the same PAW files. A threshold shift is the vacuum step of a blank, which is the same stack with a layer of HfO₂, less this stack's.", "check_against_measurements": "This method missed its check: for six elements, differences between mean shifts were 0.32 V off, where 0.25 was allowed and predicting no change gives 0.44. That supports a large change's direction, and not its size. The other quantities are unchecked. No measured shift was compared for Ga. Measured with Ti alone, in other stacks: about +0.25 V for 1 nm of its oxide (Maeng et al., Applied Physics Letters 96, 082905, 2010).", "limits": "There is no silicon channel, gate metal or fixed charge, and the layer was put at the interface by hand. The potentials have no explicit long-range electrostatics. PET-MAD's energies favour large dipoles more than r²SCAN's do, so it probably exaggerates differences between layers. The slab's free faces can set its gap. The melt's height is fixed by an assumed volume for each oxide, which the added thickness mostly repeats.", "note": "This is one small glass. Its step scatters from glass to glass by 0.6 to 1.2 V, depending on the layer, so only the mean of many is a prediction. A state's shares are as the DFT code divides it among the atoms, and another division would give other shares.", "zero_of_the_shifts": "The blank only adds HfO₂ to HfO₂, which should shift nothing, yet its vacuum step lies 0.26 ± 0.05 V from that of the stack with no layer, for an unknown cause. So the zero of these shifts is unsure by about that much, and those from the blank were mostly more negative than the measured ones.", "threshold_shift_of_all_cells_V": {"mean": 0.102, "standard_error": 0.063, "cells": 127, "mean_from_the_stack_with_no_layer": 0.364}, "r2SCAN": {"vacuum_step_hafnia_less_silica_eV": -2.14, "slab_gap_eV": 3.335, "highest_filled_state_shares": {"O": 0.95, "Si": 0.03, "Hf": 0.0, "Ti": 0.0, "Ga": 0.01}, "lowest_empty_state_shares": {"O": 0.2, "Si": 0.01, "Hf": 0.02, "Ti": 0.77, "Ga": 0.0}, "threshold_shift_V": 0.969, "largest_force_left_eV_per_angstrom": 0.082, "dopants": {"Ga": {"effective_coordination_number": 3.8, "oxygen_bond_angstrom": 1.843, "share_of_its_oxygens_on_Si": 0.4, "share_of_its_oxygens_on_Hf": 0.47}, "Ti": {"effective_coordination_number": 4.19, "oxygen_bond_angstrom": 1.852, "share_of_its_oxygens_on_Si": 0.4, "share_of_its_oxygens_on_Hf": 0.33}}, "Si_O_Si_bridges": 41, "oxygens_on_one_Si": 14, "O_O_bonds": 0}, "structure_from_the_learned_potentials": {"cell_angstrom": [10.5, 10.5, 29.0], "elements": "O O O O O Si Si O O O O O O O Si O O Si O O O Si Si Si Si O O Si O O O Si O Si O O O O O O O Si O O O Si O Si O O Si Si O O Si O Si O O Si Si O O O Si O Si O O Si O Si Hf Hf Hf Hf Hf O O O O Hf O O Hf O Hf Hf Hf O O O O Hf O Hf O O O O O O O O O O O O O O O Hf Hf O Hf O Hf O O O Hf O Hf O O O O Hf O Hf O Hf Hf Hf O O O O O O O O O Hf O O O O Ti Ga O O O O Ti O O Ti O O Ga O Ga Ga O Ti", "tags": "1110111100111110000111101000101100000110110110000100000100101100011000012121212121222121221112221112222122112112122122121111221111112122122122111111111111111111111111", "positions_angstrom": [[1.738, 8.591, 13.233], [2.465, 8.424, 10.782], [2.103, 4.522, 10.176], [6.349, 4.383, 5.857], [6.842, 9.069, 9.204], [2.774, 7.843, 12.25], [3.155, 4.988, 11.34], [9.086, 1.296, 18.072], [3.03, 7.819, 6.209], [0.044, 4.913, 8.587], [0.037, 0.47, 9.78], [1.586, 4.758, 18.047], [8.072, 0.693, 10.466], [6.735, 5.695, 11.737], [0.995, 1.859, 12.805], [4.617, 9.996, 6.378], [5.6, 1.878, 5.863], [1.66, 4.864, 8.644], [2.139, 3.711, 7.611], [4.391, 7.995, 12.664], [6.971, 9.247, 11.724], [6.084, 5.205, 10.343], [2.515, 9.259, 9.431], [7.954, 4.515, 6.121], [6.629, 7.949, 15.544], [3.749, 8.804, 8.558], [10.024, 2.492, 7.543], [2.183, 3.877, 5.99], [6.418, 3.627, 9.922], [4.959, 3.397, 7.936], [0.916, 9.515, 19.641], [3.99, 4.417, 14.138], [3.728, 3.622, 5.561], [8.817, 10.15, 6.257], [9.662, 0.844, 5.526], [1.021, 2.878, 5.395], [1.15, 9.013, 8.556], [2.745, 0.309, 9.748], [6.506, 6.331, 9.248], [2.187, 6.271, 8.049], [5.178, 5.476, 14.164], [3.436, 1.089, 10.97], [5.723, 0.973, 8.336], [9.229, 8.797, 10.131], [1.231, 0.737, 13.978], [6.803, 7.678, 8.408], [1.872, 5.429, 5.582], [10.202, 9.527, 9.04], [5.679, 7.827, 7.239], [2.236, 1.772, 11.794], [5.149, 3.364, 6.309], [10.038, 2.383, 5.915], [9.385, 9.998, 7.758], [8.171, 4.303, 7.737], [5.798, 0.552, 6.754], [4.379, 2.202, 10.293], [9.48, 3.697, 8.485], [8.848, 3.365, 5.375], [10.087, 1.654, 12.034], [4.233, 8.568, 7.044], [7.792, 9.588, 10.398], [9.296, 2.956, 9.909], [7.244, 10.468, 6.374], [8.555, 5.945, 5.605], [9.135, 7.288, 6.324], [3.583, 4.016, 12.579], [5.47, 2.478, 9.146], [8.223, 7.359, 7.683], [0.26, 7.228, 6.502], [1.817, 6.752, 6.537], [8.934, 8.699, 5.522], [9.513, 1.471, 10.528], [0.847, 1.234, 23.189], [5.21, 4.171, 19.395], [3.441, 2.985, 22.104], [9.784, 8.118, 19.476], [8.69, 6.485, 22.081], [6.228, 2.683, 19.906], [2.325, 4.733, 21.808], [8.881, 4.218, 18.372], [7.57, 4.736, 21.796], [1.965, 0.744, 15.941], [4.812, 2.989, 23.577], [7.254, 9.979, 23.614], [6.106, 1.233, 23.2], [8.917, 10.034, 19.958], [3.442, 6.486, 22.101], [0.055, 0.853, 19.433], [8.688, 9.984, 22.08], [1.999, 2.982, 23.625], [0.574, 2.889, 19.574], [4.571, 3.108, 14.954], [2.069, 8.003, 17.273], [6.107, 4.734, 23.197], [10.056, 2.984, 23.556], [0.851, 4.732, 23.191], [4.298, 2.596, 17.906], [6.748, 7.997, 13.908], [2.07, 2.742, 16.16], [4.852, 1.241, 21.618], [4.852, 8.235, 21.617], [7.255, 6.485, 23.612], [1.997, 6.485, 23.618], [6.285, 9.974, 19.716], [7.571, 8.234, 21.793], [10.099, 1.238, 21.599], [7.499, 8.046, 18.663], [3.473, 3.102, 20.016], [10.099, 8.238, 21.601], [6.33, 4.232, 17.48], [6.164, 0.93, 17.684], [6.108, 8.232, 23.196], [2.245, 2.958, 18.325], [7.255, 2.986, 23.614], [0.851, 8.236, 23.188], [6.211, 5.98, 19.376], [3.44, 9.988, 22.1], [4.811, 9.988, 23.572], [6.148, 0.31, 14.006], [1.996, 9.985, 23.621], [5.758, 2.626, 16.448], [9.873, 6.616, 17.755], [7.694, 10.096, 18.144], [8.889, 6.326, 20.005], [10.058, 6.486, 23.555], [4.811, 6.486, 23.577], [3.548, 10.088, 20.006], [2.514, 8.245, 19.334], [3.73, 6.748, 20.034], [7.764, 5.946, 18.006], [9.626, 9.137, 17.666], [0.071, 5.037, 19.33], [8.688, 2.985, 22.081], [5.038, 1.033, 19.466], [2.323, 1.237, 21.806], [10.099, 4.733, 21.603], [1.531, 1.039, 17.968], [2.326, 8.238, 21.807], [4.849, 4.739, 21.618], [10.034, 3.788, 15.966], [10.055, 9.99, 23.554], [7.57, 1.234, 21.802], [0.978, 6.893, 19.718], [5.636, 7.935, 19.688], [3.629, 10.344, 16.035], [10.273, 7.673, 14.96], [2.505, 6.26, 12.118], [4.469, 5.385, 10.497], [0.237, 9.31, 14.136], [5.856, 6.632, 13.002], [2.652, 5.036, 14.886], [4.407, 8.452, 18.279], [9.168, 10.173, 13.977], [7.282, 9.402, 16.142], [0.194, 7.971, 16.662], [5.044, 7.789, 15.738], [0.71, 9.72, 15.868], [5.592, 9.627, 12.804], [0.948, 3.279, 13.572], [7.405, 6.717, 16.235], [3.744, 8.616, 16.568], [7.68, 2.023, 15.796], [7.739, 0.317, 14.879], [8.918, 2.851, 17.044], [4.356, 0.118, 11.893], [1.152, 4.004, 15.199]]}, "structure_after_r2SCAN": {"cell_angstrom": [10.5, 10.5, 29.0], "elements": "O O O O O Si Si O O O O O O O Si O O Si O O O Si Si Si Si O O Si O O O Si O Si O O O O O O O Si O O O Si O Si O O Si Si O O Si O Si O O Si Si O O O Si O Si O O Si O Si Hf Hf Hf Hf Hf O O O O Hf O O Hf O Hf Hf Hf O O O O Hf O Hf O O O O O O O O O O O O O O O Hf Hf O Hf O Hf O O O Hf O Hf O O O O Hf O Hf O Hf Hf Hf O O O O O O O O O Hf O O O O Ti Ga O O O O Ti O O Ti O O Ga O Ga Ga O Ti", "tags": "1110111100111110000111101000101100000110110110000100000100101100011000012121212121222121221112221112222122112112122122121111221111112122122122111111111111111111111111", "positions_angstrom": [[1.66, 8.382, 13.266], [2.431, 8.397, 10.793], [2.11, 4.453, 10.151], [6.349, 4.383, 5.857], [6.84, 9.05, 9.236], [2.717, 7.733, 12.232], [3.137, 4.886, 11.341], [8.802, 0.894, 18.21], [3.03, 7.819, 6.209], [0.044, 4.913, 8.587], [0.029, 0.473, 9.775], [1.36, 4.319, 18.06], [8.06, 0.664, 10.487], [6.762, 5.621, 11.71], [0.963, 1.657, 12.85], [4.617, 9.996, 6.378], [5.6, 1.878, 5.863], [1.66, 4.864, 8.644], [2.139, 3.711, 7.611], [4.339, 7.875, 12.625], [7.002, 9.181, 11.774], [6.087, 5.163, 10.318], [2.508, 9.233, 9.436], [7.954, 4.515, 6.121], [6.437, 7.658, 15.533], [3.749, 8.804, 8.558], [10.024, 2.492, 7.543], [2.183, 3.877, 5.99], [6.419, 3.585, 9.906], [4.959, 3.397, 7.936], [0.696, 9.062, 19.655], [3.939, 4.212, 14.139], [3.728, 3.622, 5.561], [8.817, 10.15, 6.257], [9.662, 0.844, 5.526], [1.021, 2.878, 5.395], [1.15, 9.013, 8.556], [2.735, 0.283, 9.744], [6.473, 6.321, 9.239], [2.187, 6.271, 8.049], [5.089, 5.31, 14.113], [3.443, 1.027, 10.974], [5.723, 0.973, 8.336], [9.242, 8.791, 10.144], [1.082, 0.472, 13.972], [6.803, 7.678, 8.408], [1.872, 5.429, 5.582], [10.202, 9.527, 9.04], [5.679, 7.827, 7.239], [2.243, 1.589, 11.885], [5.149, 3.364, 6.309], [10.038, 2.383, 5.915], [9.385, 9.998, 7.758], [8.171, 4.303, 7.737], [5.798, 0.552, 6.754], [4.362, 2.171, 10.304], [9.48, 3.697, 8.485], [8.848, 3.365, 5.375], [10.066, 1.605, 12.042], [4.233, 8.568, 7.044], [7.797, 9.556, 10.434], [9.287, 2.945, 9.91], [7.244, 10.468, 6.374], [8.555, 5.945, 5.605], [9.135, 7.288, 6.324], [3.495, 3.885, 12.573], [5.449, 2.457, 9.142], [8.223, 7.359, 7.683], [0.26, 7.228, 6.502], [1.817, 6.752, 6.537], [8.934, 8.699, 5.522], [9.497, 1.458, 10.529], [0.601, 0.741, 23.209], [5.009, 3.719, 19.412], [3.195, 2.491, 22.124], [9.555, 7.671, 19.474], [8.443, 5.991, 22.101], [6.012, 2.229, 19.949], [2.079, 4.24, 21.829], [8.718, 3.836, 18.323], [7.324, 4.242, 21.816], [1.74, 0.421, 15.938], [4.566, 2.495, 23.598], [7.008, 9.485, 23.634], [5.86, 0.739, 23.22], [8.688, 9.565, 19.997], [3.196, 5.993, 22.122], [-0.17, 0.402, 19.466], [8.441, 9.491, 22.1], [1.752, 2.488, 23.645], [0.359, 2.461, 19.631], [4.567, 2.894, 14.902], [1.811, 7.612, 17.267], [5.86, 4.241, 23.218], [9.81, 2.49, 23.576], [0.605, 4.238, 23.211], [4.132, 2.298, 17.932], [6.682, 7.772, 13.92], [2.145, 2.378, 16.199], [4.605, 0.747, 21.639], [4.606, 7.741, 21.637], [7.009, 5.991, 23.632], [1.751, 5.991, 23.638], [6.036, 9.535, 19.747], [7.325, 7.74, 21.813], [9.852, 0.744, 21.619], [7.277, 7.622, 18.69], [3.27, 2.551, 20.044], [9.853, 7.745, 21.621], [6.196, 3.807, 17.501], [5.905, 0.507, 17.714], [5.862, 7.738, 23.216], [2.041, 2.536, 18.35], [7.008, 2.492, 23.634], [0.604, 7.742, 23.209], [5.994, 5.543, 19.397], [3.194, 9.494, 22.121], [4.564, 9.494, 23.593], [5.963, 0.056, 14.118], [1.75, 9.492, 23.642], [5.58, 2.239, 16.452], [9.632, 6.269, 17.72], [7.451, 9.694, 18.194], [8.667, 5.858, 20.007], [9.811, 5.992, 23.575], [4.565, 5.992, 23.597], [3.33, 9.585, 20.014], [2.279, 7.76, 19.337], [3.491, 6.269, 20.057], [7.532, 5.552, 17.998], [9.422, 8.787, 17.696], [-0.158, 4.566, 19.373], [8.442, 2.492, 22.101], [4.79, 0.6, 19.484], [2.077, 0.743, 21.826], [9.853, 4.239, 21.623], [1.232, 0.681, 17.945], [2.08, 7.745, 21.828], [4.603, 4.246, 21.638], [10.08, 3.07, 16.071], [9.809, 9.497, 23.575], [7.324, 0.74, 21.823], [0.74, 6.431, 19.715], [5.405, 7.493, 19.709], [3.372, 10.012, 16.171], [10.064, 7.354, 14.911], [2.457, 6.155, 12.088], [4.475, 5.317, 10.55], [0.062, 8.983, 14.114], [5.795, 6.459, 12.966], [2.63, 4.741, 14.997], [4.179, 7.922, 18.266], [9.016, 9.894, 13.967], [7.142, 9.058, 16.176], [-0.052, 7.634, 16.639], [4.839, 7.627, 15.631], [0.497, 9.38, 15.851], [5.533, 9.472, 12.777], [0.986, 3.044, 13.685], [7.105, 6.379, 16.261], [3.503, 8.247, 16.583], [7.522, 1.639, 15.868], [7.592, -0.029, 14.914], [8.762, 2.401, 17.099], [4.392, 0.025, 11.835], [1.153, 3.669, 15.345]]}, "run_times": ["melt and quench of 2 cells with the learned potential PET-MAD, 64 runs (166 atoms): 3,446 to 5,649 s each on 4 vCPUs (AMD EPYC).", "r²SCAN relaxation, 128 runs (166 atoms): 92 to 744 s each on 16 vCPUs (AMD EPYC, Intel Xeon).", "HSE06 single point, 4 runs (166 atoms): 446 to 1,304 s each on 16 vCPUs (AMD EPYC, Intel Xeon)."]}